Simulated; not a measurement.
{"formula": "VRh4Pt4", "space_group": "I4/mmm", "property": "plasma frequency and Fermi velocity", "method": {"name": "r²SCAN", "program": "The DFT code and BoltzTraP2 26.3.1", "known_error": "In our tests on 28 metals, its plasma frequencies missed the measured ones by 13% in the median and were mostly too high, most of all in the magnets Fe and FeSn, at 1.7 and 2.6 times the measured."}, "notes": ["BoltzTraP2 interpolated the bands from 2615 irreducible k-points. The sums over the Fermi surface are at 300 K, without spin–orbit coupling. The plasma frequency is Drude's, unscreened. All electrons are taken to have one mean free path λ, which isn't calculated. Correlations that make electrons heavier are left out."], "structure": {"cell": {"a": 8.196, "c": 3.821}, "sites": [["V", "2a", 0, 0, 0], ["Rh", "8h", 0.3412, 0.3412, 0], ["Pt", "8i", 0.325, 0, 0]], "relaxed_in": "r²SCAN", "starting_structure": "a calculated one, made by putting other elements into a structure from the Materials Project or the Crystallography Open Database and relaxing it with the learned potential PET-OMat"}, "values": {"plasma_frequency_eV": 5.39, "rms_fermi_velocity_1e5_m_per_s": 4.69, "resistivity_times_mean_free_path_1e-16_ohm_m2": 8.47, "lowest_plasma_frequency_eV": 5.27, "highest_plasma_frequency_eV": 5.61, "resistivity_times_mean_free_path_along_best_axis_1e-16_ohm_m2": 7.77, "resistivity_times_mean_free_path_along_worst_axis_1e-16_ohm_m2": 8.88}, "ground_state": {"method": "r²SCAN", "program": "dft", "energy_above_hull_meV_per_atom": 0, "magnetic_order": "none"}, "notes_on_the_results": {"notes": ["The plasma frequency is 5.27 eV in the ab plane and 5.61 along c, with a root mean square of 5.39. On their own k-mesh, these sums have 0.72 states per eV and atom at the Fermi level.", "The resistivity times λ is 8.88 × 10⁻¹⁶ Ω m² in the ab plane and 7.77 along c, with a harmonic mean of 8.47."]}, "run_times": {"this_property": ["r²SCAN single point with band energies, 2 runs (9 atoms, 360 k-points): 16 s (bands at 78 k-points) and 23 s (bands at 159 k-points) on 4 vCPUs (AMD EPYC).", "r²SCAN single point with band energies, 9 runs (9 atoms, 360 k-points): from 12 s (bands at 320 k-points) to 19 s (bands at 997 k-points) on 16 vCPUs (AMD EPYC), summing to 2.4 min.", "BoltzTraP2, band interpolation and Boltzmann transport, 5 runs (9 atoms, 9 bands): from 5 s (78 irreducible k-points) to 59 s (2,615 irreducible k-points) on 4 vCPUs (AMD EPYC), summing to 90 s.", "Together these used 46 vCPU-minutes."]}}